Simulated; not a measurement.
{"property": "core-level binding energies and their shifts (XPS)", "surface": "hydroxylated monoclinic ZrO₂(-111), with 4.5 bridging OH per nm²", "species": "What this step leaves on the surface.", "step": "First ligand exchange, on hydroxylated monoclinic ZrO₂(-111), with 4.5 bridging OH per nm²: Ta(NtBu)(NEt₂)₃ binds at O–H and loses NEt₂ as HNEt₂", "equation": "O–H* + Ta(NtBu)(NEt₂)₃ → O–Ta(NtBu)(NEt₂)₂* + HNEt₂", "notation": "A star marks what is bound to the surface. NtBu is tert-butylimido and NEt₂ is diethylamido.", "molecules": ["Ta(NtBu)(NEt₂)₃, (tert-butylimido)tris(diethylamido)tantalum (TBTDET)", "HNEt₂, diethylamine"], "structure_from": "r²SCAN+rVV10 in our DFT code relaxed it, after a search with a learned potential. In that functional the step's energy is -2.66 eV, where a negative one is downhill. That doesn't show that the step occurs, and the product may have lower forms.", "series": ["Core levels after a step on several surfaces: Ta(NtBu)(NEt₂)₃ binds at X–H and loses NEt₂ as HNEt₂, changing the surface", "Core levels after a step on hydroxylated monoclinic ZrO₂(-111), with 4.5 bridging OH per nm²: Ta(NtBu)(NEt₂)₃ loses one NEt₂ after another, the first as it arrives from the gas, changing the number of ligands already lost"], "slab": "The slab was cut from the bulk crystal, with 3 trilayers, of which the lowest is held. Water was split on it, at places that were sought with the learned potential PET-MAD and ranked in r²SCAN+rVV10. Its back has the same ending, which is held too. Here its cell has 78 O, 36 Zr, 40 H, Ta, 12 C and 3 N in all, on 1.33 nm², which makes 0.75 of the added species per nm². Every OH bridges two Zr, whereas half of those on the like face of HfO₂ are terminal, so the two differ in their sites as well as their cation.", "definition": "A binding energy is the energy that takes one electron out of that atom's core shell, with the other electrons relaxed and the nuclei held, as in the main line of an X-ray photoelectron spectrum (XPS). It counts from the clean face's vacuum level, with the substrate's own lines held where they are on the clean face, as spectra are aligned in practice. A measured spectrum counts from the sample's Fermi level, and so lies several eV lower, so it's the distances between the lines here, the substrate's included, that compare with one. A shift is this line less the other, so that a positive one is a higher binding energy. Its initial-state part is the change in the depth of the shell's Kohn–Sham level without a hole, and its final-state part is the rest, which is negative where the hole is better screened. Satellites, multiplets and vibrations are left out.", "method": "Plane-wave PAW DFT in VASP 6.6.1, in r²SCAN, HSE06 and PBEsol, all on that one structure, with a cutoff of 450 eV, real-space projectors, Gaussian smearing of 0.05 eV, the Γ point, and the Coulomb kernel cut off across the vacuum. The PAW files are O, Zr_sv, H, Ta_pv, C and N_GW. Each energy is the difference of two self-consistent total energies, with and without the hole (ΔSCF). The hole is spherical and has no spin, and the rest of the core is frozen. The runs have no spin. The electron leaves the slab. Our own classical correction turns the thin slab, with a hole in every cell, into a thick solid with one hole. It treats the hole as a charge in a layered dielectric (after Komsa and Pasquarello, Phys. Rev. Lett. 110, 095505, 2013), whose permittivity is the slab's own answer to a field in r²SCAN. With a hole the bands' fillings are held, with few or no empty bands, so VASP's warnings of too few bands and of their order are expected. The energy is minimised until a step gains under 3 meV, or for at most 16 steps (twice, if those still gain over 30), in PBEsol from the ground state's orbitals, and then in each other functional from the last one's. That aims at the state which grows out of the ground state, though where the hole pulls an empty level down, electrons can drift into it. Charges are Bader's, from critic2, and count the hole's own. They're only a rough guide to a shift, since a hole makes its atom's basin swell, and the border between two atoms of one element moves easily. So a species' gain of Bader electrons overstates what the hole draws from the slab, most of all where its atom is bonded to the surface. A bond here is a distance within about 0.4 Å of the sum of two covalent radii.", "scale": "The calculation gives only differences, so each functional is made to match one measured line of each element, which no shift depends on: Ta 4f7/2 at 21.6 eV from the Fermi level in tantalum (as given by the X-Ray Data Booklet), with HSE06 made to match r²SCAN on TaCl5 gas instead; N 1s at 405.52 eV in NH3 gas (as given by Jana and Herbert, 2023); C 1s at 290.84 eV in CH4 gas (as given by Wang and Chong, 2025); Zr 3d5/2 at 178.8 eV from the Fermi level in zirconium (as given by the X-Ray Data Booklet), with HSE06 made to match r²SCAN on ZrCl4 gas instead; O 1s at 539.9 eV in H2O gas (as given by Ozaki et al., 2016). ", "known_errors": "Our lab check was on OH, water and small molecules on oxides, half of them on TiO₂. r²SCAN missed 14 measured shifts between two lines of one element in one sample by 0.30 eV on average, or 11% of their mean size (HSE06 by 0.31 eV and PBEsol by 0.29 eV), and by 1.1 at most, and had the right sign in 14 of the 14 of 0.2 eV or more. It missed 4 distances between lines of unlike elements by 0.34 eV on average, or 0.16% (HSE06 by 0.26 eV and PBEsol by 0.53 eV), and by 0.5 at most. That met our own marks. It had no case like this one, with such a species on this sort of substrate, so these values' errors may be larger. A transition metal's own line in a compound is less sure: r²SCAN missed 6 measured shifts of Ti, Cr, Fe and Co between gases by 0.45 eV on average, or 18% (HSE06 by 0.30 eV). The scale of Ta and Zr is set in a metallic crystal, and carries over to other materials less well. On such scales r²SCAN's binding energies of gases were off from measurements by -0.1 to +0.1 eV for Sn, -1.2 to -0.3 eV for Ti, -1.1 to -0.3 eV for Cr, +0.3 to +0.4 eV for Fe and +0.2 to +0.9 eV for Co (at most 0.3%), and no other element was tested. A distance between such a line and another element's has that error too, and shifts between like compounds should be surer. On the molecules by which we chose the PAW files, r²SCAN's shifts differed on average from those of all-electron PySCF, whose whole core relaxes, by 0.19 eV for Ta (6%; 3 molecules; 0.07 eV in the final-state part alone), 0.04 eV for N (1%; 8 molecules; 0.02 eV in the final-state part alone), 0.05 eV for C (1%; 10 molecules; 0.03 eV in the final-state part alone), 0.05 eV for Zr (2%; 4 molecules; 0.05 eV in the final-state part alone) and 0.03 eV for O (2%; 8 molecules; 0.05 eV in the final-state part alone). In tests on a few insulators and semiconductors, a line moved by 0.03 eV on average and 0.16 at most with the holes twice as far apart, at the same coverage (21 holes, in PBEsol); by 0.03 eV on average and 0.10 at most with a thicker slab (9 holes, in PBEsol); by 0.01 eV on average and 0.08 at most with a finer k-mesh (15 holes, in PBEsol); by 0.03 eV on average and 0.13 at most with a cutoff of 600 eV and exact projectors (9 holes, in r²SCAN). Between our thin slabs of one compound, the distance of the substrate's own lines from each other varies by up to about 0.4 eV (0.7 in SrTiO₃). No shift of a surface species from a free molecule was checked against measurements, and such a one also has the error of the face's vacuum level. The lines are for this coverage, and include the field of the species in the other cells. In three PBEsol tests outside metals, a quarter of the coverage moved a line by 0.14 to 0.37 eV, or 14 to 27% of the species' change to the vacuum level. A line also depends on its structure: bonds 0.02 Å shorter moved one molecule's Hf 4f by 0.22 eV.", "substrate": {"about": "Its own lines are of a hole on one atom near the clean slab's middle, which is only 5 Å under its outermost atoms, moved by their initial-state shifts to the mean of that element's atoms there.", "binding_energy_eV": {"Zr 3d5/2": {"r²SCAN": 186.1, "HSE06": 186.12, "PBEsol": 185.78}, "O 1s": {"r²SCAN": 534.66, "HSE06": 534.63, "PBEsol": 534.83}}, "standard_deviation_of_those_atoms'_levels_in_r²SCAN_eV": {"Zr": 0.05, "O": 0.22}, "electronic_permittivity_in_the_slab's_middle_in_r²SCAN": 4.9, "change_of_the_vacuum_level_from_the_clean_face's_in_r²SCAN_eV": -0.41}, "lines": [{"line": "Ta 4f7/2", "atom": "Ta1", "which_is": "Ta in C12H29N3Ta, bonded to 3 N, and to 2 O of the surface", "atoms_like_it_with_itself": 1, "bond_lengths_ang": {"N": [1.94, 2.02, 2.03], "surface O": [1.88, 2.14]}, "height_over_the_clean_face's_outermost_heavy_atom_ang": 1.1, "binding_energy_eV": {"r²SCAN": 29.33, "HSE06": 29.28, "PBEsol": 28.87}, "shifts": [{"from": "free Ta(NtBu)(NEt2)3's Ta bonded to 4 N", "eV": {"r²SCAN": 0.49, "HSE06": 0.56, "PBEsol": 0.42}, "initial-state_part_in_r²SCAN_eV": 1.5, "final-state_part_in_r²SCAN_eV": -1.01}], "in_r²SCAN": {"bader_charge_without_and_with_the_hole_e": [2.6, 2.36], "species'_gain_of_bader_electrons_with_the_hole": 0.41, "correction_for_the_hole's_images_already_included_eV": 2.75}}, {"line": "N 1s", "atom": "N2", "which_is": "N in C12H29N3Ta, bonded to C and Ta, and to Zr of the surface", "atoms_like_it_with_itself": 1, "bond_lengths_ang": {"C": [1.49], "Ta": [1.94], "surface Zr": [2.25]}, "height_over_the_clean_face's_outermost_heavy_atom_ang": 1.0, "binding_energy_eV": {"r²SCAN": 400.93, "HSE06": 401.01, "PBEsol": 401.16}, "shifts": [{"from": "free Ta(NtBu)(NEt2)3's N bonded to C and Ta", "eV": {"r²SCAN": -0.63, "HSE06": -0.6, "PBEsol": -0.63}, "initial-state_part_in_r²SCAN_eV": 0.48, "final-state_part_in_r²SCAN_eV": -1.11}], "in_r²SCAN": {"bader_charge_without_and_with_the_hole_e": [-1.38, -1.23], "species'_gain_of_bader_electrons_with_the_hole": 0.31, "correction_for_the_hole's_images_already_included_eV": 2.71}}, {"line": "C 1s", "atom": "C3", "which_is": "C in C12H29N3Ta, bonded to 2 H, N and C", "atoms_like_it_with_itself": 4, "bond_lengths_ang": {"H": [1.09, 1.1], "N": [1.47], "C": [1.53]}, "height_over_the_clean_face's_outermost_heavy_atom_ang": 1.7, "binding_energy_eV": {"r²SCAN": 290.13, "HSE06": 290.17, "PBEsol": 290.11}, "shifts": [{"from": "free Ta(NtBu)(NEt2)3's C bonded to 2 H, N and C (the mean of 6 such atoms, at 290.82 eV in r²SCAN, which lie from 290.63 to 291.03)", "eV": {"r²SCAN": -0.7, "HSE06": -0.69, "PBEsol": -0.72}, "initial-state_part_in_r²SCAN_eV": 0.37, "final-state_part_in_r²SCAN_eV": -1.07}], "in_r²SCAN": {"bader_charge_without_and_with_the_hole_e": [0.37, -0.76], "species'_gain_of_bader_electrons_with_the_hole": 0.15, "range_of_the_like_atoms'_initial-state_shifts_from_this_one_eV": [-0.2, 0.12], "correction_for_the_hole's_images_already_included_eV": 2.77}}, {"line": "N 1s", "atom": "N4", "which_is": "N in C12H29N3Ta, bonded to 2 C and Ta", "atoms_like_it_with_itself": 1, "bond_lengths_ang": {"C": [1.46, 1.47], "Ta": [2.02]}, "height_over_the_clean_face's_outermost_heavy_atom_ang": 2.9, "binding_energy_eV": {"r²SCAN": 402.3, "HSE06": 402.35, "PBEsol": 402.5}, "shifts": [{"from": "free Ta(NtBu)(NEt2)3's N bonded to 2 C and Ta", "eV": {"r²SCAN": -0.51, "HSE06": -0.5, "PBEsol": -0.49}, "initial-state_part_in_r²SCAN_eV": 0.46, "final-state_part_in_r²SCAN_eV": -0.97}], "in_r²SCAN": {"bader_charge_without_and_with_the_hole_e": [-1.26, -1.19], "species'_gain_of_bader_electrons_with_the_hole": 0.22, "correction_for_the_hole's_images_already_included_eV": 2.88}}, {"line": "N 1s", "atom": "N5", "which_is": "N in C12H29N3Ta, bonded to 2 C and Ta", "atoms_like_it_with_itself": 1, "bond_lengths_ang": {"C": [1.47, 1.48], "Ta": [2.03]}, "height_over_the_clean_face's_outermost_heavy_atom_ang": 1.5, "binding_energy_eV": {"r²SCAN": 402.61, "HSE06": 402.68, "PBEsol": 402.77}, "shifts": [{"from": "free Ta(NtBu)(NEt2)3's N bonded to 2 C and Ta", "eV": {"r²SCAN": -0.2, "HSE06": -0.18, "PBEsol": -0.21}, "initial-state_part_in_r²SCAN_eV": 0.86, "final-state_part_in_r²SCAN_eV": -1.06}], "in_r²SCAN": {"bader_charge_without_and_with_the_hole_e": [-1.29, -1.2], "species'_gain_of_bader_electrons_with_the_hole": 0.22, "correction_for_the_hole's_images_already_included_eV": 2.75}}, {"line": "C 1s", "atom": "C6", "which_is": "C in C12H29N3Ta, bonded to N and 3 C", "atoms_like_it_with_itself": 1, "bond_lengths_ang": {"N": [1.49], "C": [1.53, 1.53, 1.54]}, "height_over_the_clean_face's_outermost_heavy_atom_ang": 2.1, "binding_energy_eV": {"r²SCAN": 290.29, "HSE06": 290.37, "PBEsol": 290.38}, "shifts": [{"from": "free Ta(NtBu)(NEt2)3's C bonded to N and 3 C", "eV": {"r²SCAN": -0.52, "HSE06": -0.52, "PBEsol": -0.56}, "initial-state_part_in_r²SCAN_eV": 0.5, "final-state_part_in_r²SCAN_eV": -1.02}], "in_r²SCAN": {"bader_charge_without_and_with_the_hole_e": [0.44, -0.67], "species'_gain_of_bader_electrons_with_the_hole": 0.19, "correction_for_the_hole's_images_already_included_eV": 2.82}}, {"line": "C 1s", "atom": "C7", "which_is": "C in C12H29N3Ta, bonded to 3 H and C", "atoms_like_it_with_itself": 7, "bond_lengths_ang": {"H": [1.09, 1.09, 1.09], "C": [1.53]}, "height_over_the_clean_face's_outermost_heavy_atom_ang": 3.3, "binding_energy_eV": {"r²SCAN": 289.27, "HSE06": 289.29, "PBEsol": 289.28}, "shifts": [{"from": "free Ta(NtBu)(NEt2)3's C bonded to 3 H and C (the mean of 3 such atoms, at 289.68 eV in r²SCAN)", "eV": {"r²SCAN": -0.41, "HSE06": -0.42, "PBEsol": -0.45}, "initial-state_part_in_r²SCAN_eV": 0.5, "final-state_part_in_r²SCAN_eV": -0.91}], "in_r²SCAN": {"bader_charge_without_and_with_the_hole_e": [0.01, -1.08], "species'_gain_of_bader_electrons_with_the_hole": 0.18, "range_of_the_like_atoms'_initial-state_shifts_from_this_one_eV": [-0.22, 0.24], "correction_for_the_hole's_images_already_included_eV": 2.93}}, {"line": "Zr 3d5/2", "atom": "Zr8", "which_is": "surface Zr bonded to 6 O, and to N of the species", "atoms_like_it_with_itself": 1, "bond_lengths_ang": {"O": [2.11, 2.14, 2.17, 2.23, 2.24, 2.28], "species N": [2.25]}, "height_over_the_clean_face's_outermost_heavy_atom_ang": -1.1, "binding_energy_eV": {"r²SCAN": 186.1, "HSE06": 186.14, "PBEsol": 185.78}, "shifts": [{"from": "the substrate's own line", "eV": {"r²SCAN": 0.0, "HSE06": 0.02, "PBEsol": -0.01}, "initial-state_part_in_r²SCAN_eV": 0.1, "final-state_part_in_r²SCAN_eV": -0.1}], "in_r²SCAN": {"bader_charge_without_and_with_the_hole_e": [2.65, 2.65], "correction_for_the_hole's_images_already_included_eV": 2.54}}, {"line": "O 1s", "atom": "O9", "which_is": "surface O bonded to 3 Zr, and to Ta of the species", "atoms_like_it_with_itself": 1, "bond_lengths_ang": {"Zr": [2.17, 2.28, 2.36], "species Ta": [2.14]}, "height_over_the_clean_face's_outermost_heavy_atom_ang": -0.9, "binding_energy_eV": {"r²SCAN": 534.61, "HSE06": 534.65, "PBEsol": 534.77}, "shifts": [{"from": "the substrate's own line", "eV": {"r²SCAN": -0.05, "HSE06": 0.02, "PBEsol": -0.06}, "initial-state_part_in_r²SCAN_eV": 0.05, "final-state_part_in_r²SCAN_eV": -0.1}], "in_r²SCAN": {"bader_charge_without_and_with_the_hole_e": [-1.36, -0.85], "correction_for_the_hole's_images_already_included_eV": 2.57}}, {"line": "O 1s", "atom": "O10", "which_is": "surface O bonded to Zr, and to Ta of the species", "atoms_like_it_with_itself": 1, "bond_lengths_ang": {"Zr": [2.05], "species Ta": [1.88]}, "hydrogen_bonds": ["accepted from O, 2.11 Å from the H"], "height_over_the_clean_face's_outermost_heavy_atom_ang": 0.3, "binding_energy_eV": {"r²SCAN": 534.45, "HSE06": 534.43, "PBEsol": 534.61}, "shifts": [{"from": "the substrate's own line", "eV": {"r²SCAN": -0.21, "HSE06": -0.2, "PBEsol": -0.22}, "initial-state_part_in_r²SCAN_eV": -0.13, "final-state_part_in_r²SCAN_eV": -0.08}], "in_r²SCAN": {"bader_charge_without_and_with_the_hole_e": [-1.2, -0.75], "correction_for_the_hole's_images_already_included_eV": 2.64}}], "agreement_of_the_functionals": {"shifts_whose_sign_they_agree_on": 8, "shifts_whose_sign_they_disagree_on": 0, "other_shifts_within_0.1_eV_of_zero_in_one_or_more": 2, "their_mean_span": "0.05 eV, or 13% of the shifts' mean size"}, "clean_face's_top_atoms'_binding_energies_in_r²SCAN_eV": ["O bonded to H and 2 Zr, 0.0 Å deep: 535.68", "O bonded to H and 2 Zr, 0.3 Å deep: 536.22", "Zr bonded to 7 O, 1.2 Å deep: 186.55", "O bonded to 3 Zr, 1.2 Å deep: 534.07", "Zr bonded to 6 O, 1.7 Å deep: 185.88", "O bonded to 4 Zr, 2.6 Å deep: 534.58", "Zr bonded to 7 O, 2.0 Å deep: 186.24", "O bonded to 3 Zr, 1.8 Å deep: 534.34", "O bonded to 3 Zr, 2.8 Å deep: 534.17"], "structure": {"about": "In Å, with z along the outward normal. The atoms with lines are numbered, and the rest of the species and the slab's nearest atoms follow.", "cell_ang": [[11.97, 0.0, 0.0], [-4.981, 11.115, 0.0], [0.0, 0.0, 26.0]], "atoms": ["Ta1 0.00 0.00 0.00", "N2 0.94 1.70 -0.10", "C3 2.51 -1.69 0.59", "N4 -1.01 0.03 1.76", "N5 1.06 -1.68 0.40", "C6 1.22 2.69 0.97", "C7 1.96 1.98 2.11", "Zr8 1.51 1.97 -2.27", "O9 0.59 -0.10 -2.05", "O10 -1.68 -0.05 -0.85", "C -0.09 3.29 1.49", "C 2.13 3.85 0.54", "H -0.69 2.54 1.98", "H -0.66 3.70 0.65", "H 0.11 4.10 2.20", "H 2.40 4.43 1.42", "H 1.60 4.52 -0.14", "H 3.04 3.51 0.06", "H 2.92 1.60 1.75", "H 1.38 1.14 2.49", "H 2.15 2.67 2.94", "C 1.08 -4.18 0.77", "C 0.36 -2.85 0.96", "C 2.98 -1.65 2.04", "H 0.38 -5.01 0.93", "H 1.91 -4.31 1.47", "H 1.49 -4.24 -0.23", "H 0.17 -2.70 2.03", "H -0.63 -2.91 0.48", "H 2.94 -2.57 0.10", "H 2.90 -0.81 0.05", "H 2.57 -2.48 2.62", "H 4.07 -1.74 2.06", "H 2.71 -0.72 2.53", "C -1.35 -1.30 3.89", "C -0.49 -0.33 3.07", "C -2.36 0.62 1.83", "C -3.51 -0.36 1.62", "H -0.80 -1.58 4.79", "H -1.57 -2.20 3.33", "H -2.29 -0.84 4.19", "H 0.50 -0.77 2.93", "H -0.34 0.58 3.67", "H -2.46 1.12 2.81", "H -2.45 1.41 1.08", "H -4.46 0.17 1.71", "H -3.45 -0.79 0.63", "H -3.51 -1.17 2.35", "Zr -1.58 0.35 -2.85", "O 2.93 3.53 -2.43", "H -2.61 -1.92 -1.06", "H 4.74 -1.45 -0.78", "O 2.51 1.06 -3.93", "Zr 1.05 -2.11 -2.73", "O 0.41 3.82 -2.06", "O 3.34 0.96 -1.47", "O -0.27 1.92 -3.61", "O 2.26 -3.88 -2.34", "H 2.97 -5.89 -0.84", "H 3.80 1.34 -0.72", "O 5.16 -2.23 -1.15", "O -0.24 -3.61 -2.08", "Zr 0.72 -5.54 -2.38", "O -1.07 -1.60 -3.49", "O -3.56 -0.24 -2.75", "H -1.72 -5.19 -0.76", "O 2.46 -6.48 -1.40", "Zr 1.69 5.31 -2.81", "O -1.24 -5.95 -1.13", "O -3.13 -2.66 -1.44", "O 3.03 -1.50 -2.83", "O -2.65 2.19 -2.72"]}, "run_times": ["the ground state of a slab in VASP, in PBEsol and then r²SCAN and then HSE06, with its answer to a field (170 atoms): 4,202 s on 16 vCPUs (Intel Xeon).", "a core hole of a slab in VASP, in PBEsol and then r²SCAN and then HSE06, 10 runs (170 atoms): 2,388 to 5,786 s each on 16 vCPUs (AMD EPYC, Intel Xeon)."]}